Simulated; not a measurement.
{"formula": "Ca4Mn3O3(BO3)3(CO3)", "space_group": "P6_3", "property": "electronic permittivity and Born charges", "method": {"name": "HSE06 perturbation theory, with the ions held, on the structure from r²SCAN+U (U = 1.7 eV on Mn), in its magnetic order", "program": "dft", "known_error": "In our tests of HSE06 on 15 magnetic insulators, beside four in which it gave no value or didn't finish, the electronic permittivity was typically 6% from the measured one, and no crystal's mean error was much over 10%, except in two compounds of Eu, whose values were 20 and 51% too high."}, "notes": ["The indices and the reflectance, at normal incidence, hold well below the gap and above the vibrations, and the polarisability is by Clausius and Mossotti's relation. A single permittivity is a mean over directions, and the single index and the reflectance follow from the mean electronic permittivity. The principal indices are listed lowest first, and the birefringence is their spread.", "Tensors have x along a and y in the plane of a and b, and a Born tensor is that of the atom at its site's listed position, with a row for each direction of the field. An element's sites are numbered in the structure's order.", "The structure's stability wasn't tested in HSE06.", "The remaining notes are on the crystal's structure and ground state.", "In our tests on oxides, the gap in r²SCAN with a U missed measured ones by 0.5 eV on average, and was about as often too wide as too narrow.", "r²SCAN+U can choose the wrong magnetic order, or give one to a crystal that really has none."], "structure": {"cell": {"a": 10.61, "c": 5.897}, "sites": [["Ca", "2b", "1/3", "2/3", 0], ["Ca", "6c", 0.132, 0.3017, 0.0039], ["Mn", "6c", 0.0007, 0.5003, 0.7529], ["B", "6c", 0.2175, 0.4482, 0.5029], ["C", "2a", 0, 0, 0.1851], ["O", "6c", 0.0521, 0.1386, 0.6812], ["O", "6c", 0.0835, 0.6848, 0.5006], ["O", "6c", 0.0935, 0.6206, 0.0035], ["O", "6c", 0.1675, 0.4697, 0.2976], ["O", "6c", 0.1711, 0.4737, 0.7083]], "relaxed_in": "r²SCAN+U (U = 1.7 eV on Mn)", "starting_structure": "a calculated one from the Materials Project"}, "values": {"electronic_permittivity": 3.4, "refractive_index": 1.84, "principal_refractive_indices": [1.813, 1.813, 1.904], "birefringence": 0.091, "reflectance_below_the_gap": 0.088, "electronic_polarisability_Å3_per_formula_unit": 30.5, "electronic_permittivity_tensor": [[3.29, 0, 0], [0, 3.29, 0], [0, 0, 3.63]], "born_charges_e": [{"site": "Ca1", "mean": 2.44, "tensor": [[2.56, -0.11, 0], [0.11, 2.56, 0], [0, 0, 2.19]]}, {"site": "Ca2", "mean": 2.51, "tensor": [[2.56, 0.1, 0.01], [0.16, 2.68, 0.08], [0.02, -0.02, 2.28]]}, {"site": "Mn", "mean": 3.19, "tensor": [[2.99, 0.15, -0.18], [-0.04, 2.58, 0.1], [0.01, 0.95, 3.99]]}, {"site": "B", "mean": 2.28, "tensor": [[3.07, -0.83, -0.01], [-0.54, 0.83, 0.01], [-0.01, 0.03, 2.96]]}, {"site": "C", "mean": 2.13, "tensor": [[2.97, -0.06, 0], [0.06, 2.97, 0], [0, 0, 0.45]]}, {"site": "O1", "mean": -1.54, "tensor": [[-1.28, 0.22, -0.01], [0.15, -2.4, -0.12], [-0.01, -0.1, -0.94]]}, {"site": "O2", "mean": -2.05, "tensor": [[-2.12, -0.72, 0], [-0.87, -2.35, -0.01], [-0.01, 0, -1.69]]}, {"site": "O3", "mean": -2.16, "tensor": [[-1.32, -0.35, 0], [-0.28, -2.14, 0], [0.01, 0, -3.01]]}, {"site": "O4", "mean": -1.87, "tensor": [[-2.29, 0.29, -0.61], [0.21, -1.09, -0.02], [-0.54, 0.08, -2.24]]}, {"site": "O5", "mean": -1.88, "tensor": [[-2.28, 0.28, 0.59], [0.22, -1.11, -0.02], [0.52, -0.12, -2.24]]}]}, "measured": ["Measured: refractive index 1.81 (gaudefroyite, at 589 nm, in the basal plane)."], "ground_state": {"method": "r²SCAN+U", "program": "dft", "energy_above_hull_meV_per_atom": 0, "magnetic_order": "ferromagnetic"}, "run_times": {"this_property": ["HSE06 single point (52 atoms, 12 k-points, spin-polarised): 6.6 min on 16 vCPUs (Intel Xeon).", "HSE06 DFPT permittivity and Born charges with their ground state (52 atoms, 12 k-points, further k-points of its own for the field's response, spin-polarised): 11 min on 32 vCPUs (Intel Xeon).", "Together these used 7.5 vCPU-hours."]}}